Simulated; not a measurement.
{"formula": "Au2InGa", "space_group": "C2/m", "property": "relaxed structure and formation energy", "method": {"name": "r²SCAN", "program": "dft", "known_error": "On alloys and other crystals with few anions or none in our tests, it missed measured formation enthalpies by 0.05 eV per atom and volumes by 1.5% on average. Its competing phases and elements may have used any of our builds. Put on one zero, their energies agreed within 0.13 meV per atom in nine of ten, but about one magnetic run in fifty ended in another state."}, "notes": ["A learned potential took the relaxation's first steps, and DFT finished it. No distortion of lower symmetry was looked for, except any that an order of spins or orbitals brings, so the crystal may be unstable against one.", "The values with spin–orbit coupling rest on a further run, with no atom moved. All the others leave it out.", "The hull is built from a list of measured and predicted phases of these elements, in the same method. Most of those were relaxed by a learned potential and then loosely by DFT, which in a few left the potential's cell as it was.", "In our tests the cohesive energies of 22 transition metals missed by 0.4 eV per atom on average, and a compound carries its elements' errors in proportion.", "The states at the Fermi level are averaged over about 0.1 eV.", "The formation energy is relative to fcc Au, tetragonal In and α-Ga."], "caution": "Some of these results are doubtful; see the notes after them.", "values": {"formation_energy_eV_per_atom": -0.175, "energy_above_hull_meV_per_atom": 75, "cohesive_energy_eV_per_atom": 3.2, "band_gap_eV": 0.0, "states_at_fermi_level_per_eV_per_atom": 0.32, "unenhanced_sommerfeld_coefficient_mJ_per_K2_per_mol_of_atoms": 0.76, "density_g_per_cm3": 11.51, "volume_Å3_per_atom": 20.86, "magnetic_order": "none", "formation_energy_with_spin_orbit_eV_per_atom": -0.171, "band_gap_with_spin_orbit_eV": 0.0, "states_at_fermi_level_with_spin_orbit_per_eV_per_atom": 0.34, "dimensions_of_bonding": 3, "is_polar": false, "nearest_neighbours_Å": {"Au–Ga": 2.65, "Au–In": 2.85}, "neighbours": {"Au": "3 Ga (1 at 2.65 and 2 at 2.66 Å) and 3 In (1 at 2.85 and 2 at 2.86 Å)", "In": "6 Au (2 at 2.85 and 4 at 2.86 Å) [octahedron, angles 85 to 95°]", "Ga": "6 Au (2 at 2.65 and 4 at 2.66 Å) [octahedron, angles 85 to 95°]"}, "shortest_distances_of_other_pairs_Å": {"Au–Au": 3.6, "In–In": 3.87, "Ga–Ga": 3.87, "In–Ga": 3.88}, "lowest_mixture_of_other_formulas": [{"formula": "AuGa", "space_group": "Pnma", "share_of_atoms": 0.5, "formation_energy_eV_per_atom": -0.219, "structure_is_from": "the Materials Project"}, {"formula": "AuIn", "space_group": "Cmcm", "share_of_atoms": 0.5, "formation_energy_eV_per_atom": -0.28, "structure_is_from": "our own calculations"}], "energy_above_that_mixture_meV_per_atom": 75}, "structure": {"cell": {"a": 6.782, "b": 3.869, "c": 6.725, "beta": 108.99}, "sites": [["Au", "4i", 0.2411, 0, 0.7224], ["In", "2a", 0, 0, 0], ["Ga", "2d", 0, 0.5, 0.5]], "relaxed_in": "r²SCAN", "before_relaxation": {"source": "a calculated one from the Alexandria database", "space_group": "C2/m", "cell": {"a": 6.597, "b": 4.208, "c": 6.812, "beta": 114.47}, "sites": [["Au", "4i", 0.2364, 0, 0.7214], ["In", "2a", 0, 0, 0], ["Ga", "2d", 0, 0.5, 0.5]]}}, "notes_on_the_results": {"notes": ["The crystal's structure is within 0.1 Å of space group R-3m.", "Another structure of this formula, one from Alexandria in space group P2_1/m, lies 58 meV per atom below the crystal. That structure has a formation energy of −0.233 eV per atom and 19.7 Å³ per atom, and is listed with 8 atoms in its primitive cell. On its own mesh of k-points, that structure's gap is zero in r²SCAN.", "No lower state came from starting with parallel spins."]}, "run_times": {"relaxation_and_ground_state": ["The learned potential PET-MAD, first guess at the structure, which DFT may not use (4 atoms): 7 s on 4 vCPUs (AMD EPYC).", "r²SCAN single point, 4 runs (4 atoms): from 7 s (120 k-points, spin-polarised) to 14 s (405 k-points, spin-polarised, light settings) on 4 vCPUs (Intel Xeon), summing to 39 s.", "r²SCAN relaxation, 3 runs (4 atoms): from 15 s (504 k-points, 12 steps) to 31 s (2,601 k-points, 7 steps) on 16 vCPUs (Intel Xeon), summing to 61 s.", "r²SCAN single point with band energies (4 atoms, 500 k-points, bands at 642 k-points): 10 s on 16 vCPUs (Intel Xeon).", "r²SCAN single point with density of states (4 atoms, 1,728 k-points): 17 s on 16 vCPUs (Intel Xeon).", "r²SCAN+SOC single point with density of states (4 atoms, 1,728 k-points): 38 s on 16 vCPUs (Intel Xeon).", "Together these used 37 vCPU-minutes."]}}